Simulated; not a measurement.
{"formula": "Sr2InNbO6", "space_group": "P2_1/c", "property": "the electronic and static permittivities, Born charges and optical vibrations at Γ", "method": {"name": "the dielectric response, starting from the crystal as relaxed in PBE0", "program": "our DFT code", "run_in": "PBE0", "by_quantity": ["birefringence: PBE0, of the electrons alone, at long wavelengths; in size", "refractive index: PBE0, of the electrons alone, at long wavelengths"], "in_general": "Perturbation theory gives the electronic permittivity and, except in most magnets, the Born charges. Where it can't take the ground state's functional, another stands in. Harmonic vibrations give the ions' part. Against measurements, r²SCAN's electronic permittivity was typically 5% off (HSE06's 2%), at worst 31% high or 66% low, and the top frequency 3%. Across 120 crystals, r²SCAN's static permittivity was typically 4% off below 20, and 21% above. Our DFT code gives the electrons' response and force constants. A repeat uses VASP. Our own scripts take slopes where runs give only forces or Berry phases, impose symmetry and sum rules, find the modes, and apply Gonze and Lee's formulas.", "caveats": ["Our DFT code calculated the response to a field and the vibrations at Γ by perturbation theory in PBE0, for the relaxed crystal. The force constants come from a coarser k-mesh than usual, and are corrected by the change that r²SCAN shows between the two. The field's k-mesh was a little too coarse. So the response is corrected by two thirds of the change that r²SCAN shows from that mesh to a converged one, since HSE06's electronic permittivity changed by about that share in our tests.", "Those differ slightly, which adds to the error of any difference between the runs, and can by itself fail a check."]}, "structure": {"cell": {"a": 5.716, "b": 5.758, "c": 9.918, "beta": 125.27}, "sites": [["Sr", "4e", 0.2436, 0.0309, 0.7495], ["In", "2a", 0, 0, 0], ["Nb", "2d", 0.5, 0, 0.5], ["O", "4e", 0.1914, 0.2049, 0.465], ["O", "4e", 0.2591, 0.726, 0.4624], ["O", "4e", 0.33, 0.0169, 0.261]], "relaxed_in": "PBE0", "starting_structure": "a measured one from the Crystallography Open Database"}, "values": {"electronic_permittivity": 4.08, "static_permittivity": 25.9, "refractive_index": 2.02, "birefringence": 0.008, "lowest_optical_vibration_at_Γ_in_cm⁻¹": 93, "highest_vibration_at_Γ_without_the_longitudinal_shift_in_cm⁻¹": 809, "highest_vibration_at_Γ_with_the_longitudinal_shift_in_cm⁻¹": 809}, "notes_on_the_results": {"notes": ["Our DFT code calculated the response to a field and the vibrations at Γ by perturbation theory in PBE0, for the relaxed crystal. The force constants come from a coarser k-mesh than usual, and are corrected by the change that r²SCAN shows between the two. The field's k-mesh was a little too coarse. So the response is corrected by two thirds of the change that r²SCAN shows from that mesh to a converged one, since HSE06's electronic permittivity changed by about that share in our tests. Uncorrected, its mean is 4.05.", "Electronic permittivity ε∞, with the ions held: 4.08 along b, and from 4.07 to 4.10 in the plane of a and c, with a mean of 4.08. Well below the gap and above the vibrations, the mean gives a refractive index of 2.020, and the birefringence is 0.008.", "Born charges in e, as means over directions: Sr +2.51, In +4.05, Nb +6.70, O1 −2.62 (principal values −4.19, −1.86 and −1.81), O2 −2.63 (principal values −4.24, −1.84 and −1.81), O3 −2.63 (principal values −4.21, −1.92 and −1.75).", "Static permittivity, with the ions free and the cell held: 27.1 along b, and from 23.7 to 27.1 in the plane of a and c, with a mean of 25.9. Of the 21.9 that the ions add to the mean, 2.90 comes from the vibration at 207 cm⁻¹ (kinetic energy 52% O and 44% In), 2.25 from that at 195 cm⁻¹ (48% O, 33% In and 15% Nb) and 2.02 from that at 134 cm⁻¹ (53% Sr, 21% In and 17% O). The lowest vibration that adds 0.1 or more is at 96 cm⁻¹ (84% Sr), and adds 0.40. The polar vibrations' mean frequency, weighted by what each adds and taken over inverse squares, is 178 cm⁻¹.", "Optical vibrations at Γ, without the longitudinal shift, run from 93 to 809 cm⁻¹, and number 57. The lowest one's kinetic energy is 67% Sr, 11% O, 11% Nb and 10% In, and the highest one's 100% O. With the field that a long polar wave brings, the polar vibrations reach 740 cm⁻¹ at most, so the highest frequency is still the 809 of one that isn't polar."]}, "run_times": {"this_calculation": ["Our DFT code, PBE0 DFPT Γ-point phonons with their ground state (20 atoms, 18 k-points): 18 min on 16 vCPUs (AMD EPYC).", "Our DFT code, r²SCAN DFPT Γ-point phonons with their ground state, 2 runs (20 atoms): 17 s (18 k-points) and 27 s (36 k-points) on 16 vCPUs (AMD EPYC).", "Our DFT code, PBE0 single point (20 atoms, 12 k-points): 11 s on 16 vCPUs (AMD EPYC).", "Our DFT code, PBE0 DFPT permittivity and Born charges with their ground state (20 atoms, 12 k-points): 2.4 min on 16 vCPUs (AMD EPYC).", "Our DFT code, r²SCAN DFPT permittivity and Born charges with their ground state (20 atoms, 12 k-points): 45 s on 16 vCPUs (AMD EPYC).", "Our DFT code, r²SCAN DFPT permittivity and Born charges with their ground state (20 atoms, 36 k-points, further k-points of its own for the field's response): 16 s on 16 vCPUs (AMD EPYC).", "Together these used 6.0 vCPU-hours."]}}